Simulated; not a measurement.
{"material": "Pnma Cr₃C₂(001) on Fm-3m Rh(100)", "family": "joints between two conductors", "design": {"substrate": "Rh", "film": "Cr3C2", "fit": 1}, "method": "One abrupt interface between two stoichiometric slabs in vacuum, at 0 K, with the film strained to the substrate. Indices are on the axes of each space group's standard setting. Each crystal was relaxed beforehand in r²SCAN+rVV10 in VASP. The learned potential PET-MAD ranked its faces and endings, and with D3 chose the arrangement, and but for magnetic metals and some other magnets set the film's thinning and inner displacements and each slab's far face, which DFT holds as they are. r²SCAN+rVV10 in our DFT code (PAW, 480 eV, dipole correction) relaxed up to 6 Å on each side of the interface, and the same atoms of each slab alone, for up to three pairs of endings. The values are those of the pair with the highest work of separation less the cost of its two cuts, which is the potential's less what the bare slabs gain in DFT.", "check_against_measurements": {"summary": "The works were compared with published values for 30 pairs. The 6 pairs of solid elements, whose values rest on estimated surface energies, were 0.27 J/m² off (root mean square), but the 24 of a metal on a carbide, nitride or boride, mostly measured as liquid drops and then raised by 28% (the median by which the solid metals' calculated surface energies exceed their liquids' measured surface tensions), were 1.3 J/m² too high on average, and their differences hardly beat predicting none (1.15 against 1.26 J/m²). The work functions of 41 faces, nearly all of elements, were 0.31 eV off, and 0.11 eV too low on average. Works between other compounds, and the distance, are unchecked. About a fifth of the library was added after this comparison: most of its magnets, ordered alloys and semimetals, every crystal of over 24 atoms, and those with Pr, Nd or a noble gas.", "properties": {"work of separation": {"bar": "missed, with an error in a change of 1.18 J/m², against a bar of 0.45 and 1.44 for predicting no change", "least_change_taken_as_resolved": "1.45 J/m²"}, "contact potential": {"bar": "missed, with an error in a change of 0.41 eV, against a bar of 0.30 and 0.82 for predicting no change", "least_change_taken_as_resolved": "0.45 eV"}}}, "warnings": ["Cr₃C₂ is taken to have no magnetic order, and so has no spin here, whether or not r²SCAN would give it a moment.", "Nothing tests how far the two crystals would react in time, or whether this interface could be grown. Other faces, endings or oxygen contents can give very different values."], "substrate": {"formula": "Rh", "space_group": "Fm-3m", "lattice_lengths_A": [3.795, 3.795, 3.795], "face": "(100)", "cells_in_the_ending": 1, "outer_planes_before_relaxing": "Rh, Rh at 1.9 Å", "bare_work_function_eV": 5.18}, "film": {"formula": "Cr3C2", "space_group": "Pnma", "lattice_lengths_A": [5.432, 2.79, 11.383], "face": "(001)", "cells_in_the_ending": 1, "outer_planes_before_relaxing": "Cr, CrC at 0.4 Å, CrC at 1.8 Å, Cr at 2.2 Å", "on_the_relaxed_bare_face": "each element's outermost atom lies at a depth of 0.0 Å for Cr and 0.4 Å for C", "note": "The lattice lengths are the unstrained crystal's, and the bare levels the strained film's.", "bare_work_function_eV": 4.93}, "fit": "1 cell of Cr₃C₂(001) on 2 of Rh(100), with [010] along [011], in 14.4 Å² and 34 atoms; the film is strained by −1.2% and −3.8% in the plane and +2.5% along its normal", "values": {"work_of_separation_J_per_m2": 6.07, "shortest_distance_across_A": 2.15, "contact_potential_eV": -0.25}, "standard_errors": {}, "definitions": {"work_of_separation_J_per_m2": "The energy to part the interface into two relaxed slabs, with the film still strained.", "shortest_distance_across_A": "The shortest distance between an atom of the substrate and one of the film.", "contact_potential_eV": "The film's work function less the substrate's, on the bare faces that join."}, "search": ["the learned potential PET-MAD, with D3's dispersion, relaxed 32 placings of 2 pairs of endings, and has a work of separation of 6.13 J/m² for this one", "Cr₃C₂ ends, before relaxing and in one cell of its face, in Cr, CrC at 0.4 Å, CrC at 1.8 Å, Cr at 2.2 Å"], "other_endings": ["in the same DFT with Cr₃C₂ ending in CrC, CrC at 0.9 Å, Cr at 2.3 Å, CrC at 2.7 Å, which ranks 1.18 J/m² behind: contact potential −0.76 eV and work of separation 4.90 J/m², with a bare work function of 4.42 eV for Cr₃C₂ and C–Rh nearest across (its joined cell's furthest atom, of C, moved 0.50 Å)"], "bonding": "shortest distance across 2.15 Å (C–Rh, the film's atom first); contacts within 1.17 times their covalent radii and 0.7 Å of both atoms' shortest: C–Rh 6.9 per nm² at 2.15 Å, Cr–Rh 41.7 per nm² at 2.37–2.66 Å", "structure": {"cell_A": [[2.683, 0.0, 0.0], [0.0, 5.366, 0.0], [0.0, 0.0, 38.4]], "symbols": "Rh Rh Rh Rh Rh Rh Rh Rh Rh Rh Rh Rh Rh Rh C Cr Cr C Cr Cr C C Cr Cr C Cr Cr C Cr Cr C C Cr Cr", "substrate_atoms": 14, "positions_from_the_learned_potential_A": [[0.01, 2.68, 7.64], [1.34, 1.34, 9.45], [0.0, 5.37, 11.34], [1.34, 1.34, 13.23], [2.68, 5.36, 15.13], [1.34, 1.38, 16.99], [2.68, 0.02, 18.82], [0.01, 5.36, 7.64], [1.34, 4.02, 9.45], [0.0, 2.68, 11.34], [1.34, 4.02, 13.23], [2.68, 2.69, 15.11], [1.34, 3.99, 17.01], [2.68, 2.66, 19.08], [1.34, 1.2, 30.76], [2.68, 2.56, 30.61], [2.68, 5.33, 30.19], [1.34, 3.86, 29.97], [1.34, 1.58, 28.66], [2.68, 3.59, 28.39], [0.0, 0.2, 28.2], [1.34, 3.06, 26.99], [1.34, 5.06, 26.8], [2.68, 1.72, 26.41], [2.68, 4.92, 25.28], [1.34, 3.38, 24.95], [1.34, 0.69, 24.39], [0.0, 2.23, 24.09], [2.68, 4.4, 22.94], [1.34, 2.38, 22.55], [1.34, 0.38, 22.33], [2.68, 2.9, 21.17], [2.68, 0.92, 21.0], [1.34, 4.25, 20.72]], "relaxed_positions_A": [[0.01, 2.68, 7.64], [1.34, 1.34, 9.45], [0.0, 5.37, 11.34], [1.34, 1.34, 13.23], [2.68, 5.36, 15.14], [1.34, 1.38, 17.0], [2.68, 0.02, 18.82], [0.01, 5.36, 7.64], [1.34, 4.02, 9.45], [0.0, 2.68, 11.34], [1.34, 4.02, 13.23], [2.68, 2.69, 15.12], [1.34, 4.0, 17.03], [2.68, 2.66, 19.09], [1.34, 1.2, 30.78], [2.68, 2.56, 30.63], [2.68, 5.33, 30.22], [1.34, 3.85, 29.99], [1.34, 1.57, 28.68], [2.68, 3.59, 28.41], [0.0, 0.19, 28.22], [1.34, 3.05, 27.01], [1.34, 5.05, 26.83], [2.68, 1.71, 26.43], [2.68, 4.89, 25.3], [1.34, 3.35, 24.98], [1.34, 0.66, 24.41], [-0.0, 2.2, 24.12], [2.68, 4.42, 22.96], [1.34, 2.37, 22.6], [1.34, 0.39, 22.34], [2.68, 2.91, 21.22], [2.68, 0.92, 21.0], [1.34, 4.25, 20.76]], "largest_force_eV_per_A": 0.028}, "run_times": ["structure search with the learned potential PET-MAD and D3 (34 atoms): 98 s on 16 vCPUs (Intel Xeon).", "r²SCAN+rVV10 relaxation of a slab in our DFT code, 5 runs (14 to 34 atoms): 30 to 119 s each on 16 vCPUs (Intel Xeon).", "r²SCAN+rVV10 single point of a slab in our DFT code, 5 runs (14 to 34 atoms): 10 to 112 s each on 16 vCPUs (AMD EPYC, Intel Xeon)."]}